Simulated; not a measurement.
{"formula": "Ba4Ru2WO12", "space_group": "R3m", "property": "relaxed structure and formation energy", "method": {"name": "r²SCAN", "program": "dft", "known_error": "On oxides and halides in our tests, it missed measured formation enthalpies by 0.07 eV per atom and volumes by 1% on average. Its competing phases and elements may have used one too. Put on one zero, their energies agreed within 0.13 meV per atom in nine of ten, but about one magnetic run in fifty ended in another state."}, "notes": ["A learned potential took the relaxation's first steps, and DFT finished it. No distortion of lower symmetry was looked for, except any that an order of spins or orbitals brings, so the crystal may be unstable against one.", "The values with spin–orbit coupling rest on a further run, with no atom moved and the spins started along c. All the others leave it out.", "The hull is built from a list of measured and predicted phases of these elements, in the same method. Most of those were relaxed by a learned potential and then loosely by DFT, which in a few left the potential's cell as it was.", "In our tests the cohesive energies of 22 transition metals missed by 0.4 eV per atom on average, and a compound carries its elements' errors in proportion.", "A label such as Ba1 counts that element's sites, in the structure's order.", "The formation energy is relative to bcc Ba, hcp Ru, bcc W and O₂ molecules.", "Our list of phases has no other structure of this formula, so none was compared.", "The magnetic orders were compared without spin–orbit coupling, which is strong on Ru, and can change which is lowest.", "r²SCAN can choose the wrong magnetic order, or give one to a crystal that really has none."], "caution": "Some of these results are doubtful; see the notes after them.", "values": {"formation_energy_eV_per_atom": -2.39, "energy_above_hull_meV_per_atom": 0, "cohesive_energy_eV_per_atom": 5.69, "band_gap_eV": 0.77, "gap_is_direct": true, "least_direct_gap_eV": 0.77, "density_g_per_cm3": 7.12, "volume_Å3_per_atom": 13.83, "magnetic_order": "ferrimagnetic", "kind_of_order_is_decided_in_this_method": true, "net_moment_μB_per_formula_unit": 0.0, "formation_energy_with_spin_orbit_eV_per_atom": -2.387, "band_gap_with_spin_orbit_eV": 0.76, "dimensions_of_bonding": 3, "is_polar": true, "nearest_neighbours_Å": {"W–O": 1.81, "Ru–O": 1.84, "Ba–O": 2.73}, "neighbours": {"Ba1 and Ba4": "12 O at 2.73 to 2.88 Å [BaO₁₂ cuboctahedron]", "Ba2 and Ba3": "12 O at 2.78 to 3.11 Å [BaO₁₂ anticuboctahedron]", "Ru1": "6 O (3 at 1.93 and 3 at 2.02 Å) [RuO₆ octahedron]", "Ru2": "6 O (3 at 1.84 and 3 at 2.13 Å) [RuO₆ octahedron, uneven bonds, angles 87 to 96°]", "W": "6 O (3 at 1.81 and 3 at 2.10 Å) [WO₆ octahedron, uneven bonds, angles 86 to 98°]", "O1": "1 Ru at 1.84 Å and 4 Ba (1 at 2.73, 1 at 2.78 and 2 at 2.87 Å)", "O2": "2 Ru at 1.93 and 2.13 Å (177° apart) and 4 Ba (1 at 2.83, 2 at 2.86 and 1 at 3.00 Å)", "O3": "1 Ru at 2.02 Å, 1 W at 2.10 Å (Ru–O–W 177°) and 4 Ba (2 at 2.86, 1 at 2.88 and 1 at 3.11 Å)", "O4": "1 W at 1.81 Å and 4 Ba (1 at 2.77, 2 at 2.89 and 1 at 2.91 Å)"}, "shortest_distances_of_other_pairs_Å": {"Ba–Ru": 3.5, "Ba–W": 3.53, "Ba–Ba": 3.8}, "lowest_mixture_of_other_formulas": [{"formula": "Ba4Ru3O12", "space_group": "R-3m", "share_of_atoms": 0.5, "formation_energy_eV_per_atom": -2.063, "structure_is_from": "our own calculations"}, {"formula": "Ba3W2O9", "space_group": "R-3c", "share_of_atoms": 0.368, "formation_energy_eV_per_atom": -2.919, "structure_is_from": "the Materials Project"}, {"formula": "BaRuO3", "space_group": "P6_3/mmc", "share_of_atoms": 0.132, "formation_energy_eV_per_atom": -2.047, "structure_is_from": "the Materials Project"}], "energy_above_that_mixture_meV_per_atom": -14}, "structure": {"cell": {"a": 5.71, "c": 27.923}, "sites": [["Ba", "3a", 0, 0, 0], ["Ba", "3a", 0, 0, 0.1542], ["Ba", "3a", 0, 0, 0.4196], ["Ba", "3a", 0, 0, 0.581], ["Ru", "3a", 0, 0, 0.29], ["Ru", "3a", 0, 0, 0.7086], ["W", "3a", 0, 0, 0.8687], ["O", "9b", 0.1593, 0.8407, 0.7424], ["O", "9b", 0.1617, 0.8383, 0.3289], ["O", "9b", 0.1664, 0.8336, 0.9153], ["O", "9b", 0.1744, 0.8256, 0.5034]], "relaxed_in": "r²SCAN", "before_relaxation": {"source": "a calculated one from the Open Quantum Materials Database", "space_group": "R3m", "cell": {"a": 5.739, "c": 27.947}, "sites": [["Ba", "3a", 0, 0, 0], ["Ba", "3a", 0, 0, 0.1565], ["Ba", "3a", 0, 0, 0.4207], ["Ba", "3a", 0, 0, 0.5817], ["Ru", "3a", 0, 0, 0.2903], ["Ru", "3a", 0, 0, 0.711], ["W", "3a", 0, 0, 0.8687], ["O", "9b", 0.1625, 0.8375, 0.7439], ["O", "9b", 0.1636, 0.8364, 0.3296], ["O", "9b", 0.166, 0.834, 0.9151], ["O", "9b", 0.1735, 0.8265, 0.5028]]}}, "notes_on_the_results": {"notes": ["Through its 12 O, each Ba shares faces with 7 Ba, 1 to 6 Ru and 0 to 3 W, and corners with 9 Ba, 0 to 3 Ru and 0 to 3 W. Through its 6 O, Ru1 shares faces with 8 Ba, and corners with 3 Ru (Ru–O–Ru 177°) and 3 W. Through its 6 O, Ru2 shares faces with 7 Ba, and corners with 3 Ba and 3 Ru (Ru–O–Ru 177°). Through its 6 O, W shares faces with 7 Ba, and corners with 3 Ba and 3 Ru.", "The band gap is direct, at the zone-boundary point k = (0.5, 0, 0.5). Both edges of the gap belong to the spin of the negative moments. The conduction bands are as low at the zone-boundary point k = (0, 0.5, 1), to within 0.01 eV. Here k is in the reciprocal axes of the conventional cell.", "Without a U, the gap in r²SCAN of a compound with moments on an open d shell can be several times too narrow."]}, "run_times": {"relaxation_and_ground_state": ["The learned potential PET-MAD, first guess at the structure, which DFT may not use (19 atoms): 15 s on 4 vCPUs (AMD EPYC).", "r²SCAN single point, 5 runs (19 atoms): from 19 s (108 k-points, light settings) to 30 s (98 k-points, spin-polarised, light settings) on 4 vCPUs (AMD EPYC), summing to 2.1 min.", "r²SCAN single point, 13 runs (spin-polarised): from 13 s (19 atoms, 128 k-points, light settings) to 5.5 min (76 atoms, 64 k-points, light settings) on 16 vCPUs (AMD EPYC), summing to 11 min.", "r²SCAN relaxation, 5 runs: from 17 s (19 atoms, 196 k-points, 6 steps) to 45 s (38 atoms, 49 k-points, spin-polarised, 7 steps) on 16 vCPUs (AMD EPYC), summing to 2.5 min.", "r²SCAN single point with band energies, 2 runs (19 atoms, 196 k-points, spin-polarised): 20 s (bands at 23 k-points) and 32 s (bands at 71 k-points) on 16 vCPUs (AMD EPYC).", "r²SCAN single point with band energies (19 atoms, 49 k-points, bands at 11 k-points, spin-polarised): 20 s on 4 vCPUs (AMD EPYC).", "r²SCAN+SOC single point with band energies (19 atoms, 49 k-points, bands at 11 k-points): 64 s on 16 vCPUs (AMD EPYC).", "Together these used 4.3 vCPU-hours."]}}